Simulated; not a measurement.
{"formula": "CsNpBr6", "space_group": "R-3m", "property": "effective masses", "method": {"name": "r²SCAN+rVV10 without spin–orbit coupling or phonons, as the bare bands' conductivity masses, averaged over each edge's carriers at 300 K", "program": "The DFT code and BoltzTraP2 26.3.1"}, "notes": ["A carrier's mass is the harmonic mean over directions.", "The distance to the next band is the least at one k-point, among the states within 0.1 eV of the edge.", "The masses are averaged over magnetic domains.", "The moments are held in their order, which a real crystal may have lost at 300 K. Another order, even of nearly the same energy, can halve or double a heavy mass.", "In reality an actinide's 5f bands are much changed by spin–orbit coupling and by correlation, which are left out, so the figures for any edge that is made of them are only a rough guide.", "The remaining notes are on the crystal's structure and ground state.", "A partly filled 5f shell has several states in r²SCAN, and a calculation can end in one that is up to 0.1 eV per atom above the lowest, with another gap and another ranking of the magnetic orders.", "The ground state's moments on neptunium are the spins alone, without the orbital moments that spin–orbit coupling brings. The real moments on neptunium, and their order, may be quite different, or they may vanish.", "r²SCAN puts the filled 5f levels of neptunium too high and the empty ones too low, so the real gap may be much wider than r²SCAN's, as it was by 1.5 to 2 eV in our tests of three dioxides.", "r²SCAN+rVV10 can choose the wrong magnetic order, or give one to a crystal that really has none."], "caution": "Some of these results are doubtful; see the notes after them.", "values": {"electron_mass_mₑ": 3.5, "electron_masses_by_direction_mₑ": {"in the ab plane": 4.0, "along c": 2.9}, "electron_density_of_states_mass_mₑ": 3.6, "effective_density_of_conduction_states_at_300_K_per_cm3": 1.7e+20, "distance_to_the_next_conduction_band_of_its_spin_eV": 0.05, "hole_mass_mₑ": 5.0, "hole_masses_by_direction_mₑ": {"in the ab plane": 3.8, "along c": 13}, "hole_density_of_states_mass_mₑ": 5.1, "effective_density_of_valence_states_at_300_K_per_cm3": 2.9e+20, "distance_to_the_next_valence_band_of_its_spin_eV": 0.23}, "structure": {"cell": {"a": 10.372, "c": 9.528}, "sites": [["Cs", "3a", 0, 0, 0], ["Np", "3b", 0, 0, 0.5], ["Br", "18h", 0.1203, 0.8797, 0.6658]], "relaxed_in": "r²SCAN+rVV10", "starting_structure": "a calculated one from the Open Quantum Materials Database"}, "ground_state": {"method": "r²SCAN+rVV10", "program": "dft", "energy_above_hull_meV_per_atom": 46, "magnetic_order": "antiferromagnetic"}, "notes_on_the_results": {"notes": ["HSE06 puts a band edge in another valley, so the masses may differ from these.", "The gap of these bands, 0.68 eV, is well under HSE06's, 1.49, so their edges may be other states than the real ones, or have other shapes.", "The magnetic cell is twice as large as the crystal's primitive cell. That folds the bands, so the next band can be the same one, brought from another wavevector."], "on_the_method": {"known_error": "We have no test on magnets or on bands as narrow as its electrons' and holes', whose masses depend strongly on the functional, and whose real carriers often hop as small polarons."}}, "run_times": {"this_property": ["r²SCAN+rVV10 single point with band energies, 4 runs (16 atoms, 80 k-points, spin-polarised): from 40 s (bands at 38 k-points) to 4.4 min (bands at 320 k-points) on 16 vCPUs, summing to 12 min.", "BoltzTraP2, band interpolation and Boltzmann transport (16 atoms, 14 bands, 257 irreducible k-points): 5 s on 4 vCPUs (AMD EPYC).", "Together these used 3.1 vCPU-hours."]}}